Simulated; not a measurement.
{"formula": "CaVP2O7", "space_group": "P-1", "property": "relaxed structure and formation energy", "method": {"name": "r²SCAN+U (U = 1 eV on V)", "program": "dft", "known_error": "On oxides and halides with a U in our tests, it missed measured formation enthalpies by 0.03 eV per atom and volumes by 1% on average. Its competing phases and elements may have used any of our builds. Put on one zero, their energies agreed within 0.13 meV per atom in nine of ten, but about one magnetic run in fifty ended in another state."}, "notes": ["A learned potential took the relaxation's first steps, and DFT finished it. No distortion of lower symmetry was looked for, except any that an order of spins or orbitals brings, so the crystal may be unstable against one.", "The hull is built from a list of measured and predicted phases of these elements, in the same method. Most of those were relaxed by a learned potential and then loosely by DFT, which in a few left the potential's cell as it was.", "The energies of the metals with a U, and of O₂, F₂ and Cl₂, each have a shift that is fitted to measured formation enthalpies.", "A label such as P1 counts that element's sites, in the structure's order.", "The formation energy is relative to fcc Ca, V's fitted energy, black P (measured enthalpies usually start from red P or else from white P, which lies higher) and O₂'s fitted energy.", "Our list of phases has no other structure of this formula, so none was compared.", "Its gap is called direct or indirect in the zone of the magnetic cell, which is twice as large as the crystal's primitive cell and folds its bands.", "In our tests on oxides, the gap in r²SCAN with a U missed measured ones by 0.5 eV on average, and was about as often too wide as too narrow.", "r²SCAN+U can choose the wrong magnetic order, or give one to a crystal that really has none."], "values": {"formation_energy_eV_per_atom": -2.793, "energy_above_hull_meV_per_atom": 0, "band_gap_eV": 3.31, "gap_is_direct": true, "least_direct_gap_eV": 3.31, "density_g_per_cm3": 3.43, "volume_Å3_per_atom": 11.65, "magnetic_order": "antiferromagnetic", "kind_of_order_is_decided_in_this_method": true, "net_moment_μB_per_formula_unit": 0.0, "dimensions_of_bonding": 3, "is_polar": false, "nearest_neighbours_Å": {"P–O": 1.5, "V–O": 2.15, "Ca–O": 2.31}, "neighbours": {"Ca": "8 O (7 at 2.31 to 2.71 and 1 at 3.15 Å) [2 more O at 3.49 to 3.57 Å]", "V": "6 O at 2.15 to 2.21 Å [VO₆ octahedron, angles 77 to 100°]", "P1 and P2": "4 O at 1.50 to 1.62 Å", "O1": "1 P at 1.53 Å, 1 V at 2.17 Å and 2 Ca at 2.40 and 3.15 Å", "O2": "1 P at 1.50 Å and 2 Ca at 2.31 and 2.35 Å", "O3": "2 P at 1.58 and 1.62 Å (134° apart)", "O4, O6 and O7": "1 P at 1.51 to 1.53 Å, 1 V at 2.15 to 2.21 Å and 1 Ca at 2.35 to 2.58 Å", "O5": "1 P at 1.54 Å, 2 V at 2.19 and 2.20 Å and 1 Ca at 2.71 Å"}, "shortest_distances_of_other_pairs_Å": {"Ca–P": 3.14, "V–V": 3.33, "Ca–Ca": 3.64, "Ca–V": 3.65}, "lowest_mixture_of_other_formulas": [{"formula": "Ca2V(PO4)(P2O7)", "space_group": "P2_1/c", "share_of_atoms": 0.618, "formation_energy_eV_per_atom": -2.915, "structure_is_from": "the Materials Project"}, {"formula": "CaV2O(PO4)2", "space_group": "Pnma", "share_of_atoms": 0.255, "formation_energy_eV_per_atom": -2.79, "structure_is_from": "the Materials Project"}, {"formula": "VPO4", "space_group": "Cmcm", "share_of_atoms": 0.109, "formation_energy_eV_per_atom": -2.574, "structure_is_from": "the Materials Project"}, {"formula": "P", "share_of_atoms": 0.018}], "energy_above_that_mixture_meV_per_atom": 0}, "structure": {"cell": {"a": 6.493, "b": 6.59, "c": 6.606, "alpha": 66.01, "beta": 87.29, "gamma": 82.97}, "sites": [["Ca", "2i", 0.1284, 0.2363, 0.3105], ["V", "2i", 0.3508, 0.3988, 0.7225], ["P", "2i", 0.1428, 0.7353, 0.2415], ["P", "2i", 0.3725, 0.8631, 0.8215], ["O", "2i", 0.0248, 0.3839, 0.8052], ["O", "2i", 0.0648, 0.8817, 0.3596], ["O", "2i", 0.2317, 0.8999, 0.0155], ["O", "2i", 0.2636, 0.708, 0.757], ["O", "2i", 0.322, 0.5543, 0.3612], ["O", "2i", 0.3733, 0.1003, 0.6468], ["O", "2i", 0.414, 0.2423, 0.0762]], "relaxed_in": "r²SCAN+U (U = 1 eV on V)", "before_relaxation": {"source": "a calculated one from the Materials Project", "space_group": "P-1", "cell": {"a": 6.597, "b": 6.665, "c": 6.782, "alpha": 65.87, "beta": 86.67, "gamma": 82.53}, "sites": [["Ca", "2i", 0.1411, 0.2269, 0.3282], ["V", "2i", 0.3489, 0.3987, 0.7247], ["P", "2i", 0.1461, 0.7301, 0.2478], ["P", "2i", 0.3706, 0.859, 0.8271], ["O", "2i", 0.019, 0.3959, 0.786], ["O", "2i", 0.0698, 0.8818, 0.3593], ["O", "2i", 0.2298, 0.8919, 0.0202], ["O", "2i", 0.265, 0.7084, 0.7581], ["O", "2i", 0.327, 0.5531, 0.3645], ["O", "2i", 0.369, 0.0972, 0.6557], ["O", "2i", 0.415, 0.2426, 0.077]]}}, "notes_on_the_results": {"notes": ["Through its 8 O, Ca shares edges with 2 Ca, 3 V and 1 P, and corners with 1 V and 6 P. Through its 6 O, V shares edges with 3 Ca and 1 V, and corners with 1 Ca and 6 P. Through its 4 O, P1 shares an edge with 1 Ca, and corners with 3 Ca, 3 V and 1 P (P–O–P 134°). Through its 4 O, P2 shares corners with 3 Ca, 3 V and 1 P (P–O–P 134°).", "Occupations of the d shells' natural orbitals, out of 1 for each spin, with U = 1 eV on V: V, majority 0.99 × 3, 0.12 × 2 and minority 0.10 × 2, 0.03 × 3."]}, "run_times": {"relaxation_and_ground_state": ["The learned potential PET-OMat, first guess at the structure, which DFT may not use (22 atoms): 11 s on 4 vCPUs (Intel Xeon).", "r²SCAN+U single point, 3 runs (22 atoms, spin-polarised): from 35 s (48 k-points) to 2.3 min (150 k-points) on 4 vCPUs (Intel Xeon), summing to 3.8 min.", "r²SCAN+U relaxation (22 atoms, 48 k-points, spin-polarised, 7 steps): 42 s on 4 vCPUs (AMD EPYC 9R45).", "r²SCAN+U single point (22 atoms, 48 k-points, light settings): 15 s on 4 vCPUs (AMD EPYC).", "r²SCAN+U single point, 23 runs (spin-polarised): from 6 s (22 atoms, 48 k-points, light settings) to 87 s (44 atoms, 90 k-points) on 16 vCPUs, summing to 7.5 min.", "r²SCAN+U relaxation (44 atoms, 18 k-points, spin-polarised, 7 steps): 23 s on 16 vCPUs (AMD EPYC).", "r²SCAN+U single point with band energies, 2 runs (44 atoms, 90 k-points, spin-polarised): 68 s (bands at 52 k-points) and 1.9 min (bands at 87 k-points) on 16 vCPUs (AMD EPYC).", "Together these used 3.2 vCPU-hours."]}}